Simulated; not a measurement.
{"formula": "ZrRuIrSn", "space_group": "I-4m2", "property": "plasma frequency and Fermi velocity", "method": {"name": "r²SCAN", "program": "The DFT code and BoltzTraP2 26.3.1", "known_error": "In our tests on 28 metals, its plasma frequencies missed the measured ones by 13% in the median and were mostly too high, most of all in the magnets Fe and FeSn, at 1.7 and 2.6 times the measured."}, "notes": ["BoltzTraP2 interpolated the bands from 288 irreducible k-points. The sums over the Fermi surface are at 300 K, without spin–orbit coupling. The plasma frequency is Drude's, unscreened. All electrons are taken to have one mean free path λ, which isn't calculated. Correlations that make electrons heavier are left out."], "caution": "Some of these results are doubtful; see the notes after them.", "values": {"plasma_frequency_eV": 4.59, "rms_fermi_velocity_1e5_m_per_s": 7.36, "resistivity_times_mean_free_path_1e-16_ohm_m2": 17.3, "lowest_plasma_frequency_eV": 1.64, "highest_plasma_frequency_eV": 7.61, "resistivity_times_mean_free_path_along_best_axis_1e-16_ohm_m2": 6.33, "resistivity_times_mean_free_path_along_worst_axis_1e-16_ohm_m2": 131}, "structure": {"cell": {"a": 4.361, "c": 7.134}, "sites": [["Zr", "2a", 0, 0, 0], ["Ru", "2c", 0, 0.5, 0.25], ["Ir", "2d", 0, 0.5, 0.75], ["Sn", "2b", 0, 0, 0.5]], "relaxed_in": "r²SCAN", "starting_structure": "a calculated one from the Alexandria database"}, "ground_state": {"method": "r²SCAN", "program": "dft", "energy_above_hull_meV_per_atom": 93, "magnetic_order": "none"}, "notes_on_the_results": {"notes": ["The plasma frequency is 1.64 eV in the ab plane and 7.61 along c, with a root mean square of 4.59. On their own k-mesh, these sums have 0.25 states per eV and atom at the Fermi level.", "The resistivity times λ is 131 × 10⁻¹⁶ Ω m² in the ab plane and 6.33 along c, with a harmonic mean of 17.3.", "Its free electrons move almost only along one direction. Such a metal often opens a gap by a Peierls distortion, which needs a larger cell or less symmetry than the relaxation allows."]}, "run_times": {"this_property": ["r²SCAN single point with band energies, 3 runs (4 atoms, 9×9×9 k-mesh): from 23 s (bands at 288 k-points) to 31 s (bands at 105 k-points) on 4 vCPUs (Intel Xeon), summing to 83 s.", "BoltzTraP2, band interpolation and Boltzmann transport, 2 runs (4 atoms, 4 bands): 7 s (288 irreducible k-points) and 8 s (105 irreducible k-points) on 4 vCPUs (AMD EPYC).", "Together these used 6.5 vCPU-minutes."]}}